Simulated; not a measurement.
{"formula": "Sb2Se3", "space_group": "Pnma", "property": "relaxed structure and ground state", "method": {"name": "r²SCAN+rVV10", "program": "dft", "spin_orbit_shift_from": {"band gap": "r²SCAN+rVV10+SOC", "formation energy": "r²SCAN+rVV10+SOC"}, "in_general": "The crystal is relaxed with density functional theory in a plane-wave PAW code, using r²SCAN+rVV10, with spin. That is r²SCAN, a meta-GGA functional, with the nonlocal rVV10 term for dispersion forces. DFT starts from a learned potential's guess (PET-MAD or PET-OMat) where that lies near the starting structure, and from the starting structure too where the guess goes far. A few collinear magnetic orders are tried wherever a moment survives, and the relaxation keeps the starting symmetry unless such an order lowers it. All this is at 0 K, for perfectly ordered crystals, without zero-point energy, spin–orbit coupling or a Hubbard U."}, "structure": {"cell": {"a": 12.01, "b": 3.989, "c": 11.599}, "sites": [["Sb", "4c", 0.0302, 0.25, 0.1708], ["Sb", "4c", 0.3551, 0.25, 0.9615], ["Se", "4c", 0.053, 0.25, 0.6287], ["Se", "4c", 0.2105, 0.25, 0.306], ["Se", "4c", 0.372, 0.25, 0.5541]], "relaxed_in": "r²SCAN+rVV10", "starting_structure": "a measured one from the Crystallography Open Database", "before_relaxation": {"space_group": "Pnma", "cell": {"a": 11.68, "b": 3.98, "c": 11.58}, "sites": [["Sb", "4c", 0.0305, 0.25, 0.172], ["Sb", "4c", 0.3522, 0.25, 0.9603], ["Se", "4c", 0.0534, 0.25, 0.6268], ["Se", "4c", 0.2132, 0.25, 0.3065], ["Se", "4c", 0.3698, 0.25, 0.5566]]}}, "values": {"volume_Å3_per_atom": 27.78, "density_g_per_cm3": 5.74, "formation_energy_eV_per_atom": -0.289, "cohesive_energy_eV_per_atom": 3.03, "band_gap_eV": 1.11, "least_direct_gap_eV": 1.14, "formation_energy_with_spin_orbit_eV_per_atom": -0.281, "band_gap_with_spin_orbit_eV": 1.03, "magnetic_order": "none"}, "measured": ["Measured at an unlisted temperature: a = 11.680 Å, b = 3.980 Å and c = 11.580 Å (Zeitschrift für anorganische und allgemeine Chemie 263, 280, 1953; COD 1537807). The relaxed volume is 3.2% larger. In the measured cell, the relaxed fractional coordinates put every atom within 0.04 Å of its measured place."], "notes_on_the_results": {"notes": ["Relaxed Sb₂Se₃: space group Pnma, 20 atoms in the primitive cell, 27.78 Å³ per atom, 5.74 g/cm³", "Neighbours: Sb1 has 6 Se (3 at 2.67 to 2.68 and 3 at 3.22 to 3.23 Å) [SbSe₃ trigonal pyramid; 1 more Se at 3.85 Å]. Sb2 has 5 Se (1 at 2.60, 2 at 2.80 and 2 at 2.99 Å) [SbSe₅ square pyramid; 2 more Se at 3.55 Å]. Se1 has 5 Sb (1 at 2.60, 2 at 2.99 and 2 at 3.22 Å). Se2 has 3 Sb (1 at 2.67 and 2 at 2.80 Å). Se3 has 3 Sb (2 at 2.68 and 1 at 3.23 Å, the nearest two 96° apart). The shortest Sb–Sb distance is 3.99 Å.", "The strongest bonds, judged by their lengths, form chains, and the shortest contact between those is Sb–Se at 3.23 Å.", "Formation energy: −0.289 eV per atom, from rhombohedral Sb (space group R-3m) and trigonal Se (space group P3_121).", "Magnetism: no moments survive from a start with parallel spins.", "Band gap (r²SCAN+rVV10): 1.11 eV, indirect, from a point near k = (0, 0, 0.18) to a point near k = (0, 0, 0.33). At their nearest, the two edges' k-points lie 0.08 Å⁻¹ apart. The least direct gap is 1.14 eV, at a point near k = (0, 0, 0.22). Here k is in the reciprocal axes of the conventional cell.", "Band gap in r²SCAN+rVV10, with spin–orbit coupling: 1.03 eV, against 1.11 eV without it. With it the least direct gap is 1.04 eV.", "In r²SCAN+rVV10 the coupling raises the formation energy by 0.008 eV per atom, to −0.281."]}, "run_times": {"this_calculation": ["r²SCAN+rVV10 single point, 2 runs (20 atoms): 40 s (12 k-points) and 1.7 min (20 k-points, spin-polarised) on 4 vCPUs.", "r²SCAN+rVV10 relaxation, 2 runs (20 atoms): 66 s (84 k-points, 4 steps) and 89 s (20 k-points, 11 steps) on 16 vCPUs (AMD EPYC).", "r²SCAN+rVV10 single point with band energies, 3 runs (20 atoms, 20 k-points): from 15 s (bands at 41 k-points) to 25 s (bands at 59 k-points) on 16 vCPUs (AMD EPYC), summing to 58 s.", "r²SCAN+rVV10+SOC single point with band energies (20 atoms, 12 k-points, bands at 15 k-points): 3.0 min on 16 vCPUs (AMD EPYC).", "Together these used 1.9 vCPU-hours."]}}